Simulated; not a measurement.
{"formula": "Pd2Cu2Zn7", "space_group": "Imm2", "property": "electric field gradients and quadrupole couplings", "method": {"name": "r²SCAN", "program": "our DFT code", "known_error": "In our tests on 74 crystals, 83 quadrupole couplings of various elements lay typically 10% from the measured ones, and within 25% four times in five, though small ones can be far off."}, "notes": ["The gradients are for atoms at rest. Vzz is the tensor's principal value of largest size. A coupling is the size of eQVzz/h, for the isotope's tabulated quadrupole moment Q (Stone, IAEA, INDC(NDS)-0833, 2021). A site's number counts its element's sites in the structure's order.", "The gradient at Pd is what is left of large parts that cancel. In our repeats of gradients over 0.3 × 10²¹ V/m² that passed our other checks, our DFT code's and VASP's sizes differed by over a quarter at 3 of 36 sites of Pd and 12 of 55 of Pt.", "At Pd, Zn1, Zn2, Zn3 and Zn4, a coarser mesh of k-points may change the gradient by up to a quarter, or by 0.04 × 10²¹ V/m² where it is small."], "caution": "Some of these results are doubtful; see the notes after them.", "values": {"sites": {"Pd": {"Vzz_1e21_V_per_m2": 4.55, "asymmetry": 0.69, "isotope": "105Pd", "quadrupole_coupling_size_MHz": 72.7, "highest_NQR_line_MHz": 20.2}, "Cu1": {"Vzz_1e21_V_per_m2": 1.03, "asymmetry": 0.34, "Vzz_axis": "along b", "isotope": "63Cu", "quadrupole_coupling_size_MHz": 5.46, "highest_NQR_line_MHz": 2.78}, "Cu2": {"Vzz_1e21_V_per_m2": 0.69, "asymmetry": 0.24, "Vzz_axis": "along c", "isotope": "63Cu", "quadrupole_coupling_size_MHz": 3.68, "highest_NQR_line_MHz": 1.86}, "Zn1": {"Vzz_1e21_V_per_m2": -6.74, "asymmetry": 0.34, "isotope": "67Zn", "quadrupole_coupling_size_MHz": 19.9, "highest_NQR_line_MHz": 5.84}, "Zn2": {"Vzz_1e21_V_per_m2": 4.29, "asymmetry": 0.49, "isotope": "67Zn", "quadrupole_coupling_size_MHz": 12.7, "highest_NQR_line_MHz": 3.64}, "Zn3": {"Vzz_1e21_V_per_m2": 3.73, "asymmetry": 0.31, "isotope": "67Zn", "quadrupole_coupling_size_MHz": 11.0, "highest_NQR_line_MHz": 3.24}, "Zn4": {"Vzz_1e21_V_per_m2": 3.0, "asymmetry": 0.91, "isotope": "67Zn", "quadrupole_coupling_size_MHz": 8.86, "highest_NQR_line_MHz": 2.38}}}, "structure": {"cell": {"a": 4.155, "b": 10.843, "c": 6.779}, "sites": [["Pd", "4d", 0, 0.2224, 0], ["Cu", "2a", 0, 0, 0.2538], ["Cu", "2b", 0, 0.5, 0.0053], ["Zn", "2a", 0, 0, 0.8875], ["Zn", "4d", 0, 0.1348, 0.5536], ["Zn", "4d", 0, 0.357, 0.3078], ["Zn", "4d", 0, 0.37, 0.6968]], "relaxed_in": "r²SCAN", "starting_structure": "a calculated one from the Alexandria database"}, "ground_state": {"method": "r²SCAN", "program": "our DFT code", "energy_above_hull_meV_per_atom": 58, "magnetic_order": "none"}, "notes_on_the_results": {"notes": ["At Cu1, a coarser mesh of k-points changes the gradient by 8%.", "At Cu2, a coarser mesh of k-points changes the gradient by 22%.", "By Löwdin's projections, Cu1's d orbitals hold 9.83 electrons, and dxy + dx²−y² − (dxz + dyz)/2 − dz² is −0.02, with z along the axis of Vzz; Cu2's d orbitals hold 9.81 electrons, and dxy + dx²−y² − (dxz + dyz)/2 − dz² is +0.01, with z along the axis of Vzz. These counts move charge from anions to cations, so they compare only between sites with like neighbours, and to about 0.03 electron. A positive imbalance makes Vzz more positive, but uneven p orbitals, which aren't counted, often outweigh it.", "Where the asymmetry is near 1, Vzz's sign and axis say little."]}, "run_times": {"this_property": ["Our DFT code, r²SCAN single point with electric field gradients (11 atoms, 1,296 k-points): 35 s on 16 vCPUs (AMD EPYC).", "Our DFT code, r²SCAN single point with electric field gradients (11 atoms, 576 k-points): 69 s on 4 vCPUs (Intel Xeon).", "Our DFT code, r²SCAN single point (11 atoms, 576 k-points): 97 s on 4 vCPUs (Intel Xeon).", "Together these used 20 vCPU-minutes."]}}